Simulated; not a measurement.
{"film": "amorphous Sn–Zn oxide (Sn:Zn = 1:1)", "defect": "an oxygen vacancy", "series": "Oxygen vacancies in amorphous Sn–Zn oxide (Sn:Zn = 1:1), from site to site", "method": "Plane-wave PAW DFT in our DFT code, at the one k-point (¼, ¼, ¼) and at the film's own fixed lattice. r²SCAN found the structures, with the middle of a smooth cutoff at 330 eV in the searches and then at 540 eV. HSE06, DD-PBE0 and HISS are single points at those structures, at 510 eV. DD-PBE0 has 1/ε∞ = 0.263 of exact exchange, by the film's calculated ε∞, and HISS is a double range-separated hybrid. An even number of electrons was relaxed without spin, and then tested for a lower magnetic state in r²SCAN, but in the hybrids only at saddles with a narrow gap. \"HSE06, relaxed\" is no single point, but has each structure converged again in HSE06. At each charge DFT relaxed starting structures about the site, and for a full shell that stayed there a learned potential proposed more. The lowest form at the site was taken, which needn't be the lowest in the cell. Where hops were searched, it then settled, step by step, into any lower minimum that it reaches with its electrons kept, either over less than 0.2 eV or, if that minimum is no hop away, by a way no higher than its lowest hop. Values are for the settled form unless they say otherwise. A vacancy lies at that O site of the perfect film which is left over when all O are matched to those by the least movement, so it can move while trapped electrons stay on some of the same metals. An ionised one often settles at another site, and its main level then includes that move. Annealing, which wasn't done, would let an ionised one find lower sites and the glass close up further about it, and so raise its levels. Where no other start held two electrons, some moved metals or an O by 1 to 3 Å to make room for them, and how fast such a form arises is unknown. A formation energy has the Fermi level at the conduction edge, counts O from ½O₂ and H from ½H₂ at rest, and has Kumagai and Oba's correction for a charge's images. A level (q/q′) is the Fermi level at which those charges tie. Levels are counted from the same method's conduction edge in the perfect cell, with its atoms at rest, so a negative one is in the gap and a positive one in the band. That edge is at Γ, from a 2×2×2 mesh. Electrons that spread over more than a quarter of the atoms are the band's, and give no value. Atoms' shares and charges, lengths and harmonic wavenumbers are r²SCAN's. A free energy adds the ideal gas and three modes for each atom that comes or goes, and no other change in the film's vibrations or edges. To see whether the glass itself had relaxed, each full shell's form was undone, with any missing O put back in the best of up to 25 holes. A form one hop away wasn't, and may include such a gain. It's the end of one of the lowest few hops, and others may end lower. A metal counts as bonded to O and to H within 2.6 and 2.35 Å for Sn and 2.5 and 2.25 Å for Zn. A bond to O is broken or made if it passes that by 0.15 Å on both sides. Coordinates are in Å from the O, the vacant site, the H or the middle of two H.", "film's_making": "The film is modelled by 6 cubic and periodic cells of 155 atoms, with no surface and no hydrogen of their own. They're fully oxidised (Sn at +4, Zn at +2), so no cation dopes them, and they have no carriers. A learned potential cooled each from a melt, at 30 K/ps from 1,900 to 700 K, at no pressure. Its cations began mixed at random, and cells so small can't show whether they would separate. r²SCAN relaxed the cells to zero pressure, though a cube keeps a shear stress, mostly of 1 to 2 GPa, and aged them: it put a vacancy (neutral, and +2) or a proton at each O, or a hydride beside each metal atom, relaxed, undid that and relaxed again, and kept forms that were over 0.04 eV lower with no O–O or metal–metal bond. A wider search can still find lower ones. A sputtered or ALD film isn't made so, and its structure may differ.", "known_errors": "A random sample of defects was repeated, across some tens of amorphous oxides of In or Sn with various other cations. At the same structures, 34 r²SCAN levels differed in VASP by 0.03 eV, and 70 formation energies by 0.05 (root mean squares; 2 and 4% of the gap). From each method's conduction edge, 136 levels lay on average 0.53 eV higher in r²SCAN than in the RPA with G₀W₀'s edge, and 0.38 higher in HSE06 (20 and 14% of G₀W₀'s gap). DD-PBE0's and HISS's differed from the RPA's by 2 and 4% of it (root mean squares), though their gaps are 19 and 23% wider. None of those was a one-electron level, or that of a hydroxyl's own search. The following tests are of the same methods in amorphous In–Ga–Zn oxides, and not in this film. At 34 sites r²SCAN's search was repeated with twice the effort and another seed. Of their 60 forms, 49 kept their energy within 0.05 eV. Seven came out lower, by up to 0.4 eV (about 30% of r²SCAN's gap), and four higher, by up to 0.75. Forms in five compositions were relaxed again in cells eight times as large, in r²SCAN at the lower cutoff and with no new search. Some bare vacancies then gave their electrons to the band, and fell by 0.4 to 1.5 eV (30% of r²SCAN's gap or more), so the small cell can hold forms that a film wouldn't. They were all three neutral ones whose filled level lay within 0.3 eV of the conduction edge, three of 13 from there to 0.7, and seven of nine at +1 within 0.6, but none of 13 deeper forms. With electrons kept at the defect, 39 levels moved by 0.05 eV (root mean square; 4% of that gap), and 81 formation energies by 0.06, but 20 others, in which more than five atoms move over 0.5 Å, by 0.18 (15%). Where the ionised vacancy barely stays at its site, how far it settles depends on the search. ", "lab_check": "Nothing that this method gives for defects in this film has been checked against measurements. Against six measured amorphous oxides with Sn or Mg, HSE06's gaps were on average 31% too narrow, and HISS's and DD-PBE0's 12 and 15% off (root mean squares). What follows is of the same method in oxides of In, Ga and Zn alone. We found no measured thermodynamic level or formation energy of this defect in an amorphous film, so those and their trends with composition are unchecked. In crystalline ZnO, each method makes the vacancy deep, with no stable +1 charge, as is observed. Its filled level's depth there was 32% (1.0 eV) less than its absorption peak's energy in HSE06, which misses our bar of 0.8 eV, and 9 to 11% less in DD-PBE0 and HISS. With no bar set, 53 neutral vacancies' filled levels in amorphous InGaZnO₄ were compared with the mean optical depths of states in two sorts of transistor, which were put down to vacancies only by comparison with DFT. On average HSE06's were 17 and 31% too shallow, DD-PBE0's 36 and 13% too deep, and HISS's within 15%. HSE06's gap of amorphous InGaZnO₄ is 21% under measured ones, and DD-PBE0's and HISS's are 8 to 9% over.", "cell": {"atoms": "Sn31 Zn31 O93", "side_Å": 12.42, "film's_density_g/cm³": 6.2}, "site": "cell 4, site 81 (Sn2Zn2), an O that was chosen at random, apart from its cell's others", "that_O_in_the_perfect_film": {"its_metals_(and_how_many_O_each_has)": "Sn at 2.06 Å (6 O), Zn at 2.06 Å (5 O), Sn at 2.09 Å (6 O), Zn at 2.24 Å (5 O)", "Bader_charge_e": -1.28, "electron's_potential_energy_over_the_mean_at_O_eV": -0.63, "atoms_within_3.5_Å_xyz": "O 0.00 0.00 0.00; Sn 1.59 -1.30 -0.03; Zn -2.01 -0.40 -0.16; Sn 0.25 0.66 1.96; Zn -0.37 1.90 -1.12; O -0.20 2.47 0.93; O 2.36 0.09 1.31; O 0.53 -1.51 2.26; O 0.92 -2.21 -1.76; O -2.62 0.92 1.14; O -2.06 -1.57 -1.70; O -0.50 0.89 -2.97; O -2.19 -1.92 1.22; O 2.92 -0.42 -1.22; Zn -0.39 -1.19 -2.97; O -2.52 1.73 -1.33; O -1.25 0.23 3.21"}, "cell's_gap_eV": {"r²SCAN": 1.23, "HSE06": 2.33, "DD-PBE0": 3.16, "HISS": 3.25, "HSE06, relaxed": 2.43}, "calculated_static_permittivity_in_the_correction": 13.5, "charges": [{"charge": "+2", "starting_structures": "29, of which 13 went to another place or bonding", "has_settled_at_another_O_site": {"its_metals_(and_how_many_O_each_has)": "Zn at 1.95 Å (5 O), Sn at 2.02 Å (6 O), Sn at 2.03 Å (6 O)", "Bader_charge_e": -1.3, "electron's_potential_energy_over_the_mean_at_O_eV": 0.37}, "from_the_chosen_site_Å": 3.0, "film's_change": {"furthest_move": "O by 3.07 Å", "move_over_0.5_Å": "2 O, 2 Zn and 1 Sn", "bonds_broken": "2 Sn–O and 4 Zn–O", "bonds_made": "4 Sn–O and 5 Zn–O"}, "atoms_within_3.5_Å_xyz": "O 1.03 -0.49 1.84; Sn -1.52 1.00 -1.19; Zn 0.82 -1.25 -1.62; O 0.05 0.40 -2.21; Sn -0.85 0.29 2.35; O -2.14 1.04 0.83; O 0.42 -2.59 -0.13; O -0.54 2.59 -0.45; O -2.42 -0.78 -1.09; Sn 2.75 -0.17 0.81; O 2.36 1.66 -0.04; O -1.90 -1.42 1.66; O 2.72 -0.73 -1.22; Zn 1.10 2.84 0.80; O 0.24 2.04 2.46; Zn -1.42 -2.96 0.40", "formation_energy_eV": {"r²SCAN": 1.87, "HSE06": 1.95, "DD-PBE0": 2.7, "HISS": 2.99, "HSE06, relaxed": 2.06}, "of_which_the_images'_correction_in_r²SCAN_eV": 0.37, "formation_energy_at_the_chosen_site,_before_it_settles_eV": {"r²SCAN": 3.92, "HSE06": 3.97, "DD-PBE0": 4.72, "HISS": 5.0, "HSE06, relaxed": 4.06}}, {"charge": "+1", "starting_structures": "6, of which 1 gave electrons to the conduction band", "trapped_electrons": {"of_the_highest_filled_level": "Sn with 5 O has 30% (and gains 0.56 e)"}, "film's_change": {"furthest_move": "O by 0.53 Å", "move_over_0.5_Å": "1 O", "bonds_broken": "1 Zn–O", "bonds_made": "1 Sn–O"}, "trapped_electrons'_Kohn–Sham_level_eV": {"r²SCAN": -0.78, "HSE06": -1.4, "DD-PBE0": -2.17, "HISS": -2.05, "HSE06, relaxed": -1.41}, "formation_energy_eV": {"r²SCAN": 4.25, "HSE06": 4.32, "DD-PBE0": 4.72, "HISS": 5.21, "HSE06, relaxed": 4.37}, "of_which_the_images'_correction_in_r²SCAN_eV": 0.12}, {"charge": "0", "starting_structures": "36, of which 2 gave electrons to the conduction band", "trapped_electrons": {"of_the_highest_filled_level": "Sn with 4 O has 22% (and gains 0.84 e), Sn with 5 O has 9% (and gains 0.28 e)", "closest_of_those_metals": "Sn–Sn at 2.84 Å, against 3.10 in the perfect film"}, "film's_change": {"furthest_move": "O by 0.86 Å", "move_over_0.5_Å": "2 O and 5 Zn", "bonds_broken": "2 Sn–O and 7 Zn–O", "bonds_made": "1 Sn–O and 7 Zn–O"}, "atoms_within_3.5_Å_xyz": "Sn 1.37 -1.21 0.42; Sn -0.16 0.81 1.69; O 0.29 -2.07 -1.14; Zn -0.50 2.21 -1.27; Zn -2.73 -0.48 -0.11; O -0.27 2.67 0.70; O 2.54 -0.43 -1.09; O -2.49 1.04 1.12; O 2.63 0.05 1.42; O 0.54 -1.80 2.34; O -0.52 0.97 -2.90; O -2.20 -1.89 1.21; Zn -0.62 -1.19 -2.86; O -2.37 -1.47 -1.72; O -1.30 0.21 3.22; Zn -1.75 -2.99 -0.45", "trapped_electrons'_Kohn–Sham_level_eV": {"r²SCAN": -0.99, "HSE06": -1.69, "DD-PBE0": -2.46, "HISS": -2.33, "HSE06, relaxed": -1.71}, "formation_energy_eV": {"r²SCAN": 3.8, "HSE06": 3.44, "DD-PBE0": 3.46, "HISS": 3.6, "HSE06, relaxed": 3.44}, "a_lower_form_one_hop_away": {"hop": "the vacancy moves", "barrier_in_r²SCAN_eV": 0.47, "formation_energy_eV": {"r²SCAN": 2.32, "HSE06": 2.15, "DD-PBE0": 2.2, "HISS": 2.69, "HSE06, relaxed": 2.15}}}], "level_(+2/0)_from_the_conduction_edge_eV": {"r²SCAN": 0.96, "HSE06": 0.74, "DD-PBE0": 0.38, "HISS": 0.31, "HSE06, relaxed": 0.69}, "that_level_with_the_lower_forms_one_hop_away_eV": {"r²SCAN": 0.23, "HSE06": 0.1, "DD-PBE0": -0.25, "HISS": -0.15, "HSE06, relaxed": 0.04}, "stable_charge_at_the_conduction_edge,_before_any_hop": {"r²SCAN": "+2", "HSE06": "+2", "DD-PBE0": "+2", "HISS": "+2", "HSE06, relaxed": "+2"}, "those_methods_agree_on_it": true, "levels_with_every_charge_at_the_chosen_site_eV": {"(+2/0)": {"r²SCAN": -0.06, "HSE06": -0.27, "DD-PBE0": -0.63, "HISS": -0.7, "HSE06, relaxed": -0.31}, "(+2/+1)": {"r²SCAN": 0.33, "HSE06": 0.34, "DD-PBE0": 0.01, "HISS": 0.2, "HSE06, relaxed": 0.31}, "(+1/0)": {"r²SCAN": -0.45, "HSE06": -0.88, "DD-PBE0": -1.27, "HISS": -1.61, "HSE06, relaxed": -0.93}}, "correlation_energy_U_there,_the_second_electron's_level_less_the_first's_eV": {"r²SCAN": -0.78, "HSE06": -1.22, "DD-PBE0": -1.27, "HISS": -1.81, "HSE06, relaxed": -1.25}, "notes": ["At charge +2, the film doesn't go back once the defect is undone, but in r²SCAN stays 0.10 eV over where it began.", "At charge 0, the film doesn't go back once the defect is undone, but in r²SCAN stays 0.07 eV over where it began.", "In DD-PBE0 and HISS, the other charge is the stable one after that hop."], "note_on_the_runs": "A run of rough relaxations has up to four, with the time of all and the steps of the longest.", "run_times": ["rough r²SCAN relaxations of a search, in our DFT code, 45 runs (154 to 155 atoms): 73 to 1,966 s each on 4 vCPUs (AMD EPYC, Intel Xeon).", "relaxations with a learned potential, and not DFT, 2 runs (154 atoms): 6 s each on one shared H100.", "r²SCAN relaxation and single point, in our DFT code, 7 runs (154 to 155 atoms): 180 to 656 s each on 8 vCPUs (AMD EPYC, Intel Xeon).", "single points in HSE06, DD-PBE0, HISS, with the search for lower states, in our DFT code, 5 runs (154 to 155 atoms): 35 to 164 s each on one H100.", "HSE06 relaxation and single point, in our DFT code, 5 runs (154 to 155 atoms): 20 to 76 s each on one H100.", "the molecule O₂ in each method, in our DFT code (2 atoms): 215 s on 8 vCPUs (AMD EPYC).", "r²SCAN force constants by finite differences, in our DFT code (155 atoms): 592 s on 8 vCPUs (Intel Xeon).", "single points in r²SCAN, HSE06, DD-PBE0, HISS, with the search for lower states, in our DFT code (155 atoms): 147 s on one H100.", "single points in HSE06, with the search for lower states, in our DFT code (155 atoms): 39 s on one H100."]}